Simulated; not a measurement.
{"formula": "Ba2SiSe4", "space_group": "P2_1/m", "property": "point defect", "of": {"defect": "interstitial Si"}, "method": {"name": "DD-RSH-CAM supercell at one k-point, with the atoms held where r²SCAN+rVV10 left them after a search in PBEsol, and corrected for its size", "program": "VASP 6.6.1, with our DFT code for the band gap and the permittivities, and pydefect 0.10.1 for the correction", "known_error": "This sort of defect wasn't checked systematically, but donors' levels deeper than 0.1 eV were 0.4 eV from measured ones on average, and anion vacancies' 0.2 eV."}, "notes": ["Charges from +4 to −2 were calculated, in a supercell of 56 atoms whose images lie 11.8 Å apart. There, at one mean-value k-point, away from Γ, VASP relaxed 27 defect structures with PBEsol, and then, with r²SCAN+rVV10, the best at each charge that the defect held. A relaxation stops, often at its first step in the second functional, once it is predicted to gain under 4 meV more in the first or 8 meV in the second, and that gain is counted. One that runs out of steps may have up to 50 meV left. The size correction (after Kumagai and Oba) uses a static permittivity of 10.3 to 18.2 by axis.", "Each charge's spin was chosen at a k-point that splits degenerate levels, and in PBEsol unless another came close there, so a higher one may be the true one. Only its likeliest places were calculated, so a lower one may have been missed. Only the nearest neighbours are listed, so longer bonds may be left out.", "The remaining notes are on the crystal's structure and ground state.", "The gap in r²SCAN+rVV10 is typically 20 to 30% too narrow, by our tests."], "caution": "Some of these results are doubtful; see the notes after them.", "values": {"host_band_gap_eV": 3.82, "stable_charges": [4, 2, 0, -1, -2], "transition_levels": [{"charges": "+4/+2", "above_valence_band_eV": 0.46, "below_conduction_band_eV": 3.36}, {"charges": "+2/0", "above_valence_band_eV": 1.86, "below_conduction_band_eV": 1.96}, {"charges": "0/-1", "above_valence_band_eV": 2.25, "below_conduction_band_eV": 1.57}, {"charges": "-1/-2", "above_valence_band_eV": 3.05, "below_conduction_band_eV": 0.77}]}, "structure": {"cell": {"a": 6.878, "b": 7.03, "c": 9.194, "beta": 109.24}, "sites": [["Ba", "2e", 0.2088, 0.25, 0.0415], ["Ba", "2e", 0.2956, 0.25, 0.5813], ["Si", "2e", 0.8007, 0.25, 0.2148], ["Se", "2e", 0.589, 0.25, 0.3595], ["Se", "2e", 0.6444, 0.25, 0.9534], ["Se", "4f", 0.0112, 0.5052, 0.277]], "relaxed_in": "r²SCAN+rVV10", "starting_structure": "a calculated one from the Materials Project"}, "ground_state": {"method": "r²SCAN+rVV10", "program": "our DFT code", "energy_above_hull_meV_per_atom": 0, "magnetic_order": "none"}, "notes_on_the_results": {"notes": ["VASP then ran DD-RSH-CAM on seven of the defect's structures and on the perfect cell, with the atoms held. Those are the states that were stable in r²SCAN or might become so, and the hybrid hasn't tested any other charge. The valence-band top is the perfect cell's highest level, moved by r²SCAN's step from its k-point to the true top, and the gap of 3.8 eV is DD-RSH-CAM's by our DFT code. DD-RSH-CAM's share of exact exchange falls from 100% at short range to 19% at long range, which is the inverse of the crystal's electronic permittivity, and is half way between at 0.4 Å.", "As the Fermi level rises through the gap, the defect's charge goes from +4 to +2, then 0, then −1, then −2. (+4/+2) lies 0.46 eV above the valence-band top and 3.36 eV below the conduction-band bottom. It takes more than one electron at once (negative U), and there the charge +3 lies 0.27 eV higher. (+2/0) lies 1.86 eV above the valence-band top and 1.96 eV below the conduction-band bottom. It takes more than one electron at once (negative U), and there the charge +1 lies 0.26 eV higher. (0/−1) lies 2.25 eV above the valence-band top and 1.57 eV below the conduction-band bottom. (−1/−2) lies 3.05 eV above the valence-band top and 0.77 eV below the conduction-band bottom.", "Counting from the valence-band top, the study from r²SCAN+rVV10's energies, in HSE06's gap of 3.2 eV, has (+4/+2) at 0.10 eV; (+2/0) at 1.37 eV; (0/−1) at 1.81 eV; (−1/−2) at 2.62 eV. That puts (+4/+2) 3.15 eV, (+2/0) 1.88 eV, (0/−1) 1.44 eV and (−1/−2) 0.63 eV below HSE06's conduction-band bottom.", "At a charge of +2, it has 3 Se at 2.36 to 2.42 Å, and one Ba atom has moved 1.5 Å away from it. At a charge of 0, it has 1 Se at 2.21 Å and 1 Si at 2.31 Å, and one Se atom has moved 1.3 Å away from it. At a charge of +4, it has 4 Se at 2.26 to 2.31 Å, and one Ba atom has moved 1.2 Å away from it. At a charge of −1, with one unpaired electron and 50% of the atoms' spin on one Si, it has 1 Se at 2.25 Å and 1 Si at 2.30 Å, and one Se atom has moved 1.7 Å away from it. At a charge of −2, it has 1 Si at 2.24 Å and 1 Se at 2.31 Å, and one Se atom has moved 1.8 Å away from it.", "In the study in r²SCAN, the last hole at a charge of +4 is bound hardly more deeply, if at all, than one that traps itself in the perfect crystal, which gains 0.23 eV with its self-interaction avoided. So it may belong or pass to the host, and that charge may not be stable.", "The remaining notes are on the crystal's structure and ground state.", "Learned potentials relaxed some other structures of this formula and put them higher, and DFT didn't calculate them, so one may still be lower."]}, "run_times": {"this_property": ["Our DFT code, r²SCAN DFPT permittivity and Born charges with their ground state (14 atoms, 36 k-points, 96-point k-mesh for the density and further k-points of its own for the field's response): 99 s on 16 vCPUs (AMD EPYC).", "Our DFT code, RPA@r²SCAN dielectric matrix at one q-point with its ground state (14 atoms, 2 k-points, 1,751 empty bands, 150 eV screening cutoff): 60 s on 16 vCPUs (AMD EPYC).", "Our DFT code, DD-RSH-CAM single point (14 atoms, 24 k-points): 2.3 min on 16 vCPUs (AMD EPYC).", "Our DFT code, DD-RSH-CAM's screened stand-in single point with band energies (14 atoms, 24 k-points, bands at 1 k-point): 2.9 min on 16 vCPUs (AMD EPYC).", "Our DFT code, r²SCAN single point, 2 runs (14 atoms): 5 s (24 k-points) and 21 s (96 k-points) on 4 vCPUs.", "Our DFT code, r²SCAN single point with band energies, 4 runs (14 atoms): from 14 s (24 k-points, bands at 11 k-points) to 31 s (24 k-points, bands at 75 k-points) on 4 vCPUs, summing to 90 s.", "Our DFT code, HSE06 single point with band energies (14 atoms, 24 k-points, bands at 1 k-point): 2.8 min on 16 vCPUs (AMD EPYC).", "Our DFT code, r²SCAN DFPT Γ-point phonons, permittivity and Born charges with their ground state (14 atoms, 36 k-points, 96-point k-mesh for the density and further k-points of its own for the field's response): 2.9 min on 16 vCPUs (AMD EPYC).", "pydefect, finite-size charge corrections, 33 runs: 2 to 3 s each on 4 vCPUs (AMD EPYC), summing to 80 s.", "Its runs, timed or not, include those on the perfect crystal, and the semilocal search for the defect's structures."]}}